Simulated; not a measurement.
{"formula": "MnPt2", "space_group": "Cmcm", "property": "plasma frequency and Fermi velocity", "method": {"name": "r²SCAN", "program": "The DFT code and BoltzTraP2 26.3.1", "known_error": "In our tests on 28 metals, its plasma frequencies missed the measured ones by 13% in the median and were mostly too high, most of all in the magnets Fe and FeSn, at 1.7 and 2.6 times the measured."}, "notes": ["BoltzTraP2 interpolated the bands from 2508 irreducible k-points. The sums over the Fermi surface are at 300 K, without spin–orbit coupling. The plasma frequency is Drude's, unscreened. All electrons are taken to have one mean free path λ, which isn't calculated. Correlations that make electrons heavier are left out.", "These are the figures of the magnetic order that is given, and can change much with that order.", "The remaining notes are on the crystal's structure and ground state.", "r²SCAN can give a metal moments that are too large, or that the real one lacks, and can choose the wrong order.", "r²SCAN's large moments on Mn made several metals' volumes over 5% too large in our tests."], "caution": "The crystal's structure or ground state is in some doubt; see the notes after the results.", "values": {"plasma_frequency_eV": 3.94, "rms_fermi_velocity_1e5_m_per_s": 3.63, "resistivity_times_mean_free_path_1e-16_ohm_m2": 13.9, "lowest_plasma_frequency_eV": 3.21, "highest_plasma_frequency_eV": 4.27, "resistivity_times_mean_free_path_along_best_axis_1e-16_ohm_m2": 11.7, "resistivity_times_mean_free_path_along_worst_axis_1e-16_ohm_m2": 19.8}, "structure": {"cell": {"a": 3.832, "b": 11.813, "c": 3.968}, "sites": [["Mn", "4c", 0, 0.0866, 0.25], ["Pt", "4c", 0, 0.4206, 0.25], ["Pt", "4c", 0, 0.7446, 0.25]], "relaxed_in": "r²SCAN", "starting_structure": "a calculated one from the Alexandria database"}, "ground_state": {"method": "r²SCAN", "program": "dft", "energy_above_hull_meV_per_atom": 34, "magnetic_order": "antiferromagnetic"}, "notes_on_the_results": {"notes": ["The plasma frequency is 4.27 eV along a, 4.26 along c and 3.21 along b, with a root mean square of 3.94. On their own k-mesh, these sums have 0.67 states per eV and atom at the Fermi level.", "The resistivity times λ is 11.7 × 10⁻¹⁶ Ω m² along c, 12.6 along a and 19.8 along b, with a harmonic mean of 13.9.", "The remaining notes are on the crystal's structure and ground state.", "Another structure of this formula, one built by analogy with a form of MnPd₂, in space group Pnma, lies 21 meV per atom below the crystal."]}, "run_times": {"this_property": ["r²SCAN single point with band energies, 11 runs (6 atoms, 972 k-points, spin-polarised): from 22 s (bands at 149 k-points) to 28 s (bands at 320 k-points) on 16 vCPUs (AMD EPYC), summing to 4.6 min.", "BoltzTraP2, band interpolation and Boltzmann transport, 4 runs (6 atoms, 10 bands): from 6 s (149 irreducible k-points) to 32 s (2,508 irreducible k-points) on 4 vCPUs (AMD EPYC), summing to 57 s.", "Together these used 78 vCPU-minutes."]}}